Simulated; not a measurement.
{"formula": "Hg2(HF2)F3", "space_group": "Cmcm", "property": "band gap", "method": {"name": "HSE06, without phonons or spin–orbit coupling, but for the values that name the coupling", "program": "dft", "known_error": "In our tests on 150 semiconductors to which it gave 1 to 4 eV, HSE06 missed the measured gap by 0.3 eV on average, and was up to about 1 eV too narrow in ionic ones."}, "notes": ["The change that spin–orbit coupling makes to the gap is from HSE06 made self-consistent with it.", "In our tests on 16 gaps under 4 eV, HSE06 with the coupling was 0.2 eV narrower than measured on average, and it can be 1 eV narrower in an ionic crystal.", "Coordinates of k are in the reciprocal axes of the conventional cell."], "values": {"band_gap_eV": 2.84, "gap_type": "indirect", "valence_top_at": "zone-boundary point k = (0.5, 0.5, 0)", "conduction_bottom_at": "Γ", "least_direct_gap_eV": 3.5, "least_direct_gap_at": "Γ", "band_gap_with_spin_orbit_eV": 2.72, "least_direct_gap_with_spin_orbit_eV": 3.39}, "structure": {"cell": {"a": 4.367, "b": 13.132, "c": 9.999}, "sites": [["Hg", "8f", 0, 0.1444, 0.0408], ["H", "4c", 0, 0.9668, 0.25], ["F", "4c", 0, 0.1909, 0.25], ["F", "8f", 0, 0.0293, 0.6363], ["F", "8f", 0, 0.3256, 0.5026]], "relaxed_in": "r²SCAN", "starting_structure": "a calculated one from the Alexandria database"}, "ground_state": {"method": "r²SCAN", "program": "dft", "energy_above_hull_meV_per_atom": 101, "band_gap_eV": 1.57, "band_gap_with_spin_orbit_eV": 1.46, "magnetic_order": "none"}, "run_times": {"this_property": ["HSE06 single point (16 atoms, 48 k-points): 30 s on 16 vCPUs (Intel Xeon).", "HSE06 single point with band energies (16 atoms, 12 k-points, bands at 2 k-points): 15 s on 16 vCPUs (Intel Xeon).", "HSE06+SOC single point with band energies (16 atoms, 12 k-points, bands at 2 k-points): 84 s on 16 vCPUs (Intel Xeon).", "Together these used 34 vCPU-minutes."]}}